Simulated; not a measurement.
{"material": "amorphous Ge₂₅Sb₁₅Se₆₀", "nominal_atomic_percent": {"Ge": 25.0, "Sb": 15.0, "Se": 60.0}, "how_its_cells_were_made": "A learned potential (a NEP) cooled 6 melts of about 100 atoms (starting temperature 1200 K) at 0.7 K/ps, under 0.3 GPa, and another, PET-MAD, annealed them. VASP, in r²SCAN+rVV10 without spin, then relaxed each glass's atoms and volume at 0 K. The melts were cooled under a load, which was chosen to bring six trial glasses near their measured densities. So fast a quench leaves more disorder than a real glass has, and the composition may really crystallise or unmix.", "cells": 6, "density": {"method": "The volume that VASP's r²SCAN+rVV10 gave after the learned potential's quench.", "known_error": "It was about 4% under the measured density in 32 chalcogenide glasses and films.", "g_per_cm3": 4.66}, "thermal_conductivity": {"method": "Calculated by the harmonic theory of Allen and Feldman, in r²SCAN+rVV10 without spin, by our plane-wave PAW DFT code. That relaxed each cell's atoms again at its volume, to 0.003 eV/Å, and found its force constants by perturbation theory, at 300 eV and Γ. They were interpolated to 4×4×4 wavevectors, with the long-ranged forces of the Born charges. A mode's diffusivity sums its couplings to the others by the heat flux, and we gave that sum's delta function a Gaussian's standard deviation of 0.36 to 0.4 meV, which is four spacings of the lower half of the modes. The modes have Bose–Einstein statistics, and the structure is frozen at every temperature. Anharmonicity, the long free paths of sound waves, any electrons' heat and a film's interfaces are left out.", "known_error": "It usually reads low, and it failed its check on changes. For about 35 chalcogenide glasses and films at room temperature, it gave a median of about 0.75 of the measured value, and 0.6 to 1.15 for eight in ten. Most bulk selenides read about 0.7, as did Ge₂Sb₂Te₅, the best-measured film, while one laboratory's films and two Te-rich glasses mostly read high. It followed the changes among bulk Ge–Ga–Se glasses, but among like tellurides it did worse than assuming none. Other temperatures are unchecked, and many such glasses soften or crystallise below 600 K.", "numerical_tests": "In tests on about ten chalcogenide cells, another k-point moved the value at 300 K by up to 4%, and the recommended 500 eV by about 1% at most. Leaving out the Born charges' forces lowered it by 2 to 6%. VASP's force constants, with our own sum, gave 7% more in one cell. Twice the atoms moved GeSe₂'s by −1 ± 3%.", "cautions": ["Some of these results are doubtful; see the notes after them."], "at_300_k_w_per_m_k": 0.158, "its_standard_error_over_the_cells": 0.004, "by_cell_at_300_k_w_per_m_k": {"1": 0.158, "2": 0.161, "3": 0.152, "4": 0.151, "5": 0.176, "6": 0.152}, "thermal_diffusivity_at_300_k_mm2_per_s": 0.12, "by_temperature_w_per_m_k": {"100 K": 0.142, "150 K": 0.151, "200 K": 0.155, "250 K": 0.157, "300 K": 0.158, "400 K": 0.16, "500 K": 0.16, "600 K": 0.16}, "notes_on_the_results": {"cautions": ["In cell 6, some interpolated modes away from Γ are imaginary, and are left out."]}}, "minimum_thermal_conductivity": {"method": "Cahill and Pohl's formula, for comparison, with the speeds of sound from Voigt's averages of VASP's r²SCAN+rVV10 elastic constants. For those a learned potential proposed how the ions follow a strain.", "known_error": "It reads high. For about 35 chalcogenides, the value at 300 K was a median 1.3 times the measured one, and 1.1 to 2.1 for eight in ten. Such cells' Young's moduli average about 14% under the measured ones, so the speeds are probably a little low.", "longitudinal_and_transverse_speeds_km_per_s": [2.37, 1.26], "at_300_k_w_per_m_k": 0.28, "at_high_temperature_w_per_m_k": 0.28}, "thermodynamics": {"method": "Our harmonic sums over the same r²SCAN+rVV10 modes of our DFT code, at constant volume.", "known_error": "They weren't checked against measurements. They leave out anharmonicity, expansion, the glass transition and the configurational entropy.", "heat_capacity_j_per_g_k": {"100 K": 0.211, "150 K": 0.25, "200 K": 0.268, "250 K": 0.278, "300 K": 0.283, "400 K": 0.289, "500 K": 0.292, "600 K": 0.294}, "vibrational_entropy_at_300_k_j_per_k_and_mole_of_atoms": 41.7, "zero_point_energy_mev_per_atom": 25.7}, "vibrations": {"method": "Our sums over the same harmonic r²SCAN+rVV10 modes and Allen–Feldman diffusivities of our DFT code, with the cells pooled. A participation ratio is 1 where all atoms share a mode's energy equally.", "known_error": "They weren't checked against measurements. In four cells of various glasses, VASP's wavenumbers agreed within about 5 cm⁻¹ (root mean square). So small a cell describes the lowest band poorly, and overstates a localised mode's participation ratio.", "columns": ["per cent of the modes", "their mean diffusivity in mm²/s", "per cent of the conductivity at 300 K", "their mean participation ratio at Γ", "per cent of the infrared intensity at Γ, by the Born charges of every cell"], "by_wavenumber_per_cm": {"0 to 20": [2.4, 0.497, 10.5, 0.41, 0.3], "20 to 40": [8.2, 0.305, 21.7, 0.47, 1.3], "40 to 60": [10.7, 0.214, 19.9, 0.46, 2.6], "60 to 80": [11.7, 0.159, 16.1, 0.46, 4.5], "80 to 100": [10.9, 0.121, 11.5, 0.43, 5.0], "100 to 120": [8.2, 0.088, 6.2, 0.36, 4.8], "120 to 140": [4.7, 0.056, 2.2, 0.24, 5.6], "140 to 160": [3.7, 0.038, 1.2, 0.14, 6.2], "160 to 180": [4.4, 0.044, 1.6, 0.14, 10.7], "180 to 200": [8.1, 0.047, 3.2, 0.2, 12.8], "200 to 220": [7.0, 0.038, 2.2, 0.18, 9.3], "220 to 240": [4.2, 0.02, 0.7, 0.1, 6.9], "240 to 260": [3.6, 0.03, 0.9, 0.11, 9.6], "260 to 280": [4.7, 0.031, 1.1, 0.12, 7.7], "280 to 300": [4.8, 0.026, 0.9, 0.11, 7.8], "300 to 320": [2.7, 0.013, 0.3, 0.06, 4.5], "320 to 340": [0.2, 0.002, 0.0, 0.03, 0.4]}}, "dielectric_response": {"method": "Perturbation theory in r²SCAN+rVV10 by our DFT code, on one shifted k-point, with the ions' part from the harmonic modes at Γ. One soft mode can dominate that part in a cell, so these are medians over every cell.", "known_error": "These weren't checked against measurements, and defect levels in a quenched cell's gap can inflate them. In 99 chalcogenide cells the electronic constant was a median 6% above that of a method in VASP, and the static one 9%. In cells 4 and 5, the program warned that the k-points may be too few for this response.", "electronic_dielectric_constant": 8.7, "static_dielectric_constant": 17.1, "mean_born_charges_e": {"Ge": 2.44, "Sb": 2.65, "Se": -1.67}}, "run_times": ["r²SCAN+rVV10 relaxation, perturbation theory with a field and Allen–Feldman sums in our DFT code, 6 runs (96 to 104 atoms): 918 to 3,147 s each on 16 vCPUs (AMD EPYC)."]}